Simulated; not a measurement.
{"formula": "CaGaN", "space_group": "P4/nmm", "property": "plasma frequency and Fermi velocity", "method": {"name": "r²SCAN", "program": "The DFT code and BoltzTraP2 26.3.1", "known_error": "In our tests on 28 metals, its plasma frequencies missed the measured ones by 13% in the median and were mostly too high, most of all in the magnets Fe and FeSn, at 1.7 and 2.6 times the measured."}, "notes": ["BoltzTraP2 interpolated the bands from 196 irreducible k-points. The sums over the Fermi surface are at 300 K, without spin–orbit coupling. The plasma frequency is Drude's, unscreened. All electrons are taken to have one mean free path λ, which isn't calculated. Correlations that make electrons heavier are left out."], "values": {"plasma_frequency_eV": 4.23, "rms_fermi_velocity_1e5_m_per_s": 8.81, "resistivity_times_mean_free_path_1e-16_ohm_m2": 25.2, "lowest_plasma_frequency_eV": 1.94, "highest_plasma_frequency_eV": 4.99, "resistivity_times_mean_free_path_along_best_axis_1e-16_ohm_m2": 18.4, "resistivity_times_mean_free_path_along_worst_axis_1e-16_ohm_m2": 96.8}, "structure": {"origin_choice": 2, "cell": {"a": 3.562, "c": 7.504}, "sites": [["Ca", "2c", 0.25, 0.25, 0.1487], ["Ga", "2c", 0.25, 0.25, 0.5822], ["N", "2c", 0.25, 0.25, 0.8276]], "relaxed_in": "r²SCAN", "starting_structure": "a measured one from the Crystallography Open Database"}, "ground_state": {"method": "r²SCAN", "program": "dft", "energy_above_hull_meV_per_atom": 0, "magnetic_order": "none"}, "notes_on_the_results": {"notes": ["The plasma frequency is 4.99 eV in the ab plane and 1.94 along c, with a root mean square of 4.23.", "The resistivity times λ is 18.4 × 10⁻¹⁶ Ω m² in the ab plane and 96.8 along c, with a harmonic mean of 25.2."]}, "run_times": {"this_property": ["r²SCAN single point with band energies, 3 runs (6 atoms, 486 k-points): from 7 s (bands at 320 k-points) to 11 s (bands at 196 k-points) on 4 vCPUs, summing to 26 s.", "BoltzTraP2, band interpolation and Boltzmann transport, 2 runs (6 atoms, 3 bands): 4 s (84 irreducible k-points) and 4 s (196 irreducible k-points) on 4 vCPUs (AMD EPYC).", "Together these used 2.3 vCPU-minutes."]}}